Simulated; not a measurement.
{"material": "NiAl₃ with Cu on 4 of 8 Ni sites and Bi on 10 of 24 Al sites", "family": "alloyed compounds of solder joints and wire bonds", "design": {"compound": "NiAl3", "pad_additive": "Cu", "pad_percent": 50, "solder_additive": "Bi", "solder_percent": 40}, "formula": "Ni2Cu2Al7Bi5", "started_from": "a structure of the plain compound from a list of calculated crystals, which a learned potential may have relaxed", "space_group_of_that_start": "Pnma", "method": "r²SCAN, at 0 K, with the cell and atoms relaxed and without spin–orbit coupling. Most runs of bands are", "check_against_measurements": {"summary": "For plain compounds the change of volume passed its check against diffraction, where differences between two missed by 1.6 percentage points (root mean square, 106 crystals), or 2.1 for those of Fe and Co (19). So did an additive's effect on it in alloys without Fe or Co, missing by 0.8 in 10 series. The heat was compared with calorimetry on 52 crystals, and on 11 additions, whose effects it missed by 3.7 kJ for each mole of atoms, against a bar of 2.5, and the energy above rivals is unchecked.", "properties": {"change of volume": {"bar": "missed, with an error in an additive's effect of 1.01 percentage points in alloys with Fe or Co, the only ones that missed, against a bar of 1 and 1.7 for predicting no change", "least_change_taken_as_resolved": "2.2 percentage points"}, "heat of reaction": {"bar": "missed, with an error in a change of 11 kJ for each mole of atoms, against a bar of 8 and 27 for predicting no change", "least_change_taken_as_resolved": "11.1 kJ/mol of atoms"}}}, "warnings": "The compound is in the lowest of the ordered structures that were tried, which isn't always the one that is known, and it may form only when hot or under pressure. Most measured compounds of Cu, Ni, Fe and Co give out more heat than is calculated, so a positive heat needn't mean that one doesn't form. The rivals are the elements and a list of binary compounds, calculated in the same way, with no solid solutions or ternary compounds. Phonons aren't tested.", "volume_change_on_forming_from_the_solid_elements_percent": 1.48, "heat_of_formation_kJ_per_mole_of_atoms": -2.99, "energy_above_its_rivals_kJ_per_mole_of_atoms": 22.49, "rivals_lowest_mixture_by_shares_of_the_atoms": {"Bi": 0.312, "CuAl": 0.25, "Ni2Al3": 0.104, "NiAl3": 0.333}, "largest_move_of_an_atom_on_relaxing_angstrom": 2.16, "largest_strain_of_the_cells_shape_percent": 17.8, "passes_the_test_of_stability": false, "test_of_stability": "On relaxing, no atom moves by over 0.6 Å and the cell's shape strains by at most 12%. The crystal also lies at most 5 kJ for each mole of atoms above its rivals, or, if the compound without additives already lies above its own rivals, at most 5 kJ more than that.", "volume_cubic_angstrom_per_atom": 21.537, "density_g_per_cm3": 7.123, "structure_before_relaxing": {"cell_angstrom": [[9.2651, 0.0, 0.0], [-2.8516, 8.8154, 0.0], [-3.2068, -4.4077, 8.3297]], "symbols": ["Al", "Al", "Al", "Al", "Al", "Bi", "Bi", "Bi", "Bi", "Al", "Bi", "Al", "Cu", "Ni", "Ni", "Cu", "Bi", "Bi", "Al", "Al", "Bi", "Al", "Bi", "Al", "Al", "Al", "Bi", "Al", "Ni", "Cu", "Cu", "Ni"], "fractional_positions": [[0.33615, 0.33013, 0.75], [0.04225, 0.87299, 0.55532], [0.23692, 0.06767, 0.94468], [0.31767, 0.98692, 0.44468], [0.18233, 0.51308, 0.55532], [0.26308, 0.43233, 0.05532], [0.37701, 0.70775, 0.94468], [0.45775, 0.62701, 0.44468], [0.12299, 0.79225, 0.05532], [0.41987, 0.91385, 0.75], [0.16385, 0.16987, 0.25], [0.08013, 0.58615, 0.25], [0.53287, 0.66436, 0.75], [0.08564, 0.71713, 0.75], [0.96713, 0.83564, 0.25], [0.41436, 0.78287, 0.25], [0.83615, 0.83013, 0.75], [0.54225, 0.37299, 0.55532], [0.73692, 0.56767, 0.94468], [0.81767, 0.48692, 0.44468], [0.68233, 0.01308, 0.55532], [0.76308, 0.93233, 0.05532], [0.87701, 0.20775, 0.94468], [0.95775, 0.12701, 0.44468], [0.62299, 0.29225, 0.05532], [0.91987, 0.41385, 0.75], [0.66385, 0.66987, 0.25], [0.58013, 0.08615, 0.25], [0.03287, 0.16436, 0.75], [0.58564, 0.21713, 0.75], [0.46713, 0.33564, 0.25], [0.91436, 0.28287, 0.25]]}, "structure_after_relaxing": {"cell_angstrom": [[10.5618, 0.4495, -0.7201], [-2.8507, 7.8682, 0.1188], [-4.5453, -4.2804, 8.5159]], "symbols": ["Al", "Al", "Al", "Al", "Al", "Bi", "Bi", "Bi", "Bi", "Al", "Bi", "Al", "Cu", "Ni", "Ni", "Cu", "Bi", "Bi", "Al", "Al", "Bi", "Al", "Bi", "Al", "Al", "Al", "Bi", "Al", "Ni", "Cu", "Cu", "Ni"], "fractional_positions": [[0.31011, 0.30175, 0.68258], [0.0792, 0.87631, 0.52626], [0.31725, 0.08526, 0.86844], [0.39894, 1.07687, 0.5314], [0.1772, 0.49546, 0.5134], [0.19187, 0.29596, 0.0059], [0.35949, 0.76763, 1.04133], [0.35796, 0.70437, 0.40709], [-0.05557, 0.66751, 0.01193], [0.42316, 0.88652, 0.71966], [0.13807, 0.10476, 0.27318], [0.00466, 0.58034, 0.27006], [0.41796, 0.64961, 0.81478], [0.18184, 0.73451, 0.71933], [0.89493, 0.80751, 0.23385], [0.38622, 1.00898, 0.28589], [0.97846, 0.84808, 0.75259], [0.64516, 0.3683, 0.52925], [0.6342, 0.56421, 0.95882], [0.90147, 0.507, 0.47037], [0.76822, 0.06069, 0.57102], [0.69785, 0.91911, 0.07327], [0.8075, 0.18993, 0.96324], [0.95014, 0.09857, 0.41853], [0.64637, 0.31846, 0.10583], [1.1176, 0.436, 0.73071], [0.6726, 0.64947, 0.28589], [0.65681, 0.12812, 0.28706], [0.08838, 0.14084, 0.69364], [0.52829, 0.2258, 0.81972], [0.44669, 0.22943, 0.17008], [0.87695, 0.27263, 0.26493]]}, "unchecked_band_gap_on_the_k_mesh_eV_negative_for_an_overlap": {"r²SCAN": -0.28, "HSE06 (r²SCAN's plus their difference on a coarser mesh)": -0.26}, "additives_sites": "One ordered arrangement, the lowest that the learned potential PET-MAD found on relaxing candidates. It also gave the starting volume.", "run_times": ["search of arrangements with the learned potential PET-MAD (32 atoms): 577 s on 16 vCPUs (Intel Xeon).", "r²SCAN relaxation of the cell (32 atoms): 5,185 s on 16 vCPUs (AMD EPYC).", "r²SCAN relaxation of the cell (32 atoms): 3,025 s on 60 vCPUs (AMD EPYC).", "r²SCAN bands in the DFT code (32 atoms): 81 s on 60 vCPUs (AMD EPYC).", "r²SCAN bands in the DFT code (32 atoms): 78 s on 16 vCPUs (Intel Xeon).", "HSE06 bands in the DFT code (32 atoms): 537 s on 60 vCPUs (AMD EPYC)."]}